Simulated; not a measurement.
{"formula": "K2TlPaS4", "space_group": "P2/m", "property": "orbital make-up of the electronic states", "method": {"name": "r²SCAN+rVV10, with Löwdin's projections of the states", "program": "our DFT code", "known_error": "In our tests on 61 crystals, our DFT code and VASP agreed within 0.05 eV on a centre and 1 point on a share nine times in ten, but another choice of orbitals often changes a share by 10 to 60% of itself, and typically moves a centre by 0.1 eV, or by 0.3 for an early metal's d and 0.7 for a metal's p."}, "notes": ["Our DFT code projects the states on free atoms' orbitals, made orthogonal by Löwdin's method, and our own script averages over energy, so counts and shares are approximate.", "A shell's centre is the mean energy of the middle 80% of its filled states, over all its element's atoms, and its marks are the means around their 10% and 90% points. Its count includes its share of the bonds, so a formally empty shell has one too.", "Energies are from the valence-band top, and states are counted down to −12 eV, or −17 for K 3p, Tl 6s, Tl 6p, Pa 6d and S 3p. A shell may have gaps between its marks, so its centre is a mean and needn't be a level. Weight in a distant band can pull a mark far out, and the centre too.", "In reality the 5f states of Pa are much changed by spin–orbit coupling and by correlation, which are left out, so their figures are only a rough guide.", "The shares of the highest filled and the lowest empty state are means over any states that are degenerate with them. Those within 0.3 eV can differ, since a flatter band nearby can outweigh that state.", "The rest of the states lies in shells that aren't named, such as most elements' outer s, or in no orbital, as between the atoms. Most metals' empty p shells aren't projected on, so their neighbours' counts and shares take in part of that weight.", "The d shell of Pa is wide enough to take in part of the neighbours' states, so its weight in the filled states can be too high.", "These states are calculated without spin–orbit coupling, which would split Tl 6p.", "The remaining notes are on the crystal's structure and ground state.", "Few compounds of Pa have been made, so a missing competing phase is likelier than usual.", "Without spin–orbit coupling, a narrow gap in r²SCAN+rVV10 of a compound of Sb, Te, Hg or Tl can be too wide as well as too narrow.", "With spin–orbit coupling a gap in r²SCAN+rVV10 is usually too narrow, so it needn't be nearer the real one than the gap without."], "values": {"filled_shells": {"K 3p": {"electrons_per_atom": 6.0, "centre_eV": -13.7, "lower_mark_eV": -14.4, "upper_mark_eV": -12.7}, "Tl 6s": {"electrons_per_atom": 1.9, "centre_eV": -3.79, "lower_mark_eV": -5.4, "upper_mark_eV": -0.4}, "Tl 6p": {"electrons_per_atom": 1.0, "centre_eV": null, "lower_mark_eV": null, "upper_mark_eV": -1.4}, "Pa 6d": {"electrons_per_atom": 2.7, "centre_eV": null, "lower_mark_eV": null, "upper_mark_eV": -1.5}, "Pa 5f": {"electrons_per_atom": 1.7, "centre_eV": -1.61, "lower_mark_eV": -3.5, "upper_mark_eV": -0.6}, "S 3p": {"electrons_per_atom": 4.6, "centre_eV": -2.17, "lower_mark_eV": -3.6, "upper_mark_eV": -1.0}}, "shares_within_0.3_eV_of_the_valence_band_top_percent": {"S 3p": 46, "Tl 6s": 26, "Pa 5f": 21, "Pa 6d": 3, "the rest": 3}, "shares_within_0.3_eV_of_the_conduction_band_bottom_percent": {"Pa 5f": 94, "Pa 6d": 2, "S 3p": 2, "the rest": 2}, "shares_of_the_highest_filled_state_percent": {"S 3p": 45, "Pa 5f": 27, "Tl 6s": 25, "the rest": 3}, "shares_of_the_lowest_empty_state_percent": {"Pa 5f": 95, "Tl 6p": 2, "S 3p": 1, "the rest": 2}}, "structure": {"cell": {"a": 7.455, "b": 4.163, "c": 7.683, "beta": 108.55}, "sites": [["K", "1a", 0, 0, 0], ["K", "1f", 0, 0.5, 0.5], ["Tl", "1e", 0.5, 0.5, 0], ["Pa", "1g", 0.5, 0, 0.5], ["S", "2m", 0.2926, 0, 0.7072], ["S", "2n", 0.296, 0.5, 0.2968]], "relaxed_in": "r²SCAN+rVV10", "starting_structure": "a calculated one from the Alexandria database"}, "ground_state": {"method": "r²SCAN+rVV10", "program": "our DFT code", "energy_above_hull_meV_per_atom": 18, "magnetic_order": "none"}, "notes_on_the_results": {"notes": ["Part of Tl 6p lies far down, among the s bands, which pull its lower mark down to −11.9 eV, and can pull its centre too, which comes out at −4.10 eV, so neither is given as a value.", "Part of Pa 6d lies far down, among the s bands, which pull its lower mark down to −12.2 eV, and can pull its centre too, which comes out at −4.47 eV, so neither is given as a value.", "The highest energy at which K 3p holds most of the states is −12.85 eV, and the next band begins 0.05 eV above that."]}, "run_times": {"this_property": ["Our DFT code, r²SCAN+rVV10 single point with density of states (8 atoms, 96 k-points, 832-point k-mesh for the density of states): 14 s on 16 vCPUs (AMD EPYC)."]}}